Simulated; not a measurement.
{"material": "amorphous SiO₂/largely crystalline HfO₂ with an oxide layer of Ca, at 3.6×10¹⁴ cations/cm²", "family": "thinner and thicker dipole layers between amorphous silica and largely crystalline hafnia", "design": {"dopant": "Ca", "codopant": null, "share": 50, "cations": 4}, "added_cations_1e14_per_cm2": {"Ca": 3.63}, "method": "Learned potentials made this structure. NEP89 quenched the two films, and PET-MAD relaxed them, and then, with every mass set to 25 u, melted the middle of the stack at 5000 K, held it at 3200 K for 4.5 ps, cooled it to 1400 K in 9 ps and then to 100 K, and relaxed it. r²SCAN at 500 eV (PAW, Γ point, dipole correction) then relaxed it for up to 12 steps, towards 0.12 eV/Å. Atoms tagged 0 stayed where the potentials put them, and those tagged 2 moved as one body. The undoped stacks' and crystalline oxides' values were calculated beforehand in the DFT code, with the same PAW files. A threshold shift is the vacuum step of a blank, which is the same stack with a layer of HfO₂, less this stack's. The blank's layer has as many cations as this one. What HSE06 adds to the blank is taken from a blank with eight. No cell was tested for whether bonds still join the silica to the hafnia.", "check_against_measurements": "At this dose the method failed its check. With La, Al and Y, mean shifts from the blank were 0.165 V off, where predicting no shift gives 0.166, though the three came out in the measured order. From the stack with no layer, which wasn't the check's zero, they were 0.05 V off. The measured values were interpolated or scaled from other doses, and the other elements and quantities are unchecked at this one. No measured shift was compared for Ca.", "limits": "There is no silicon channel, gate metal or fixed charge, and the layer was put at the interface by hand. The potentials have no explicit long-range electrostatics. PET-MAD's energies favour large dipoles more than r²SCAN's do, so it probably exaggerates differences between layers. The slab's free faces can set its gap. The melt's height is fixed by an assumed volume for each oxide, which the added thickness mostly repeats.", "note": "This is one small glass. Its step scatters from glass to glass by 0.6 to 1.2 V, depending on the layer, so only the mean of many is a prediction. A state's shares are as the DFT code divides it among the atoms, and another division would give other shares.", "zero_of_the_shifts": "The blank only adds HfO₂ to HfO₂, which should shift nothing, yet its vacuum step lies 0.21 ± 0.05 V from that of the stack with no layer, for an unknown cause. So the zero of these shifts is unsure by about that much, and those from the blank were mostly more negative than the measured ones.", "threshold_shift_of_all_cells_V": {"mean": -0.455, "standard_error": 0.08, "cells": 128, "mean_from_the_stack_with_no_layer": -0.241}, "r2SCAN": {"vacuum_step_hafnia_less_silica_eV": -1.553, "slab_gap_eV": 3.712, "highest_filled_state_shares": {"O": 0.94, "Si": 0.04, "Hf": 0.0, "Ca": 0.02}, "lowest_empty_state_shares": {"O": 0.4, "Si": 0.0, "Hf": 0.6, "Ca": 0.0}, "threshold_shift_V": 1.039, "largest_force_left_eV_per_angstrom": 0.109, "dopants": {"Ca": {"effective_coordination_number": 4.08, "oxygen_bond_angstrom": 2.321, "share_of_its_oxygens_on_Si": 0.79, "share_of_its_oxygens_on_Hf": 0.36}}, "Si_O_Si_bridges": 43, "oxygens_on_one_Si": 10, "O_O_bonds": 0}, "structure_from_the_learned_potentials": {"cell_angstrom": [10.5, 10.5, 28.0], "elements": "O O O Si O O Si O O Si Si Si O O Si Si O Si O Si O Si Si Si O O Si O Si O O O Si Si O O Si O O Si O O Si O O O O O O O O O O Si O Si Si O O Si O O O O O O O O Si O O O O Hf Hf O O O O O O O O Hf Hf O O Hf O O O Hf O O O O Hf Hf O O O O Hf O Hf O O O Hf O Hf Hf O O O O O Hf Hf Hf O O O Hf Hf O O Hf O Hf O O O Hf O Hf O O O O Hf O Hf O Ca O O Ca Ca Ca O O", "tags": "01101111001111000100001000001101110101111011110100001100111001111000101021211221222121121211111111222211122221221211122112212211122222112112221111111111", "positions_angstrom": [[9.99, 1.163, 5.531], [8.911, 2.126, 12.496], [8.968, 7.668, 14.344], [6.334, 0.602, 7.321], [10.124, 8.293, 9.488], [6.496, 6.791, 12.714], [7.695, 2.808, 11.755], [0.391, 9.202, 11.616], [8.33, 4.993, 8.024], [7.31, 4.896, 9.288], [0.056, 1.703, 9.419], [4.498, 8.957, 9.975], [8.3, 9.841, 10.895], [0.451, 2.865, 10.458], [10.016, 8.405, 7.912], [2.273, 7.023, 7.141], [2.165, 5.665, 6.243], [6.859, 7.226, 11.238], [5.89, 4.426, 8.607], [10.462, 2.546, 6.32], [2.137, 4.033, 8.312], [7.879, 7.685, 6.098], [3.52, 3.794, 11.938], [8.198, 4.75, 6.407], [9.816, 9.944, 7.411], [5.176, 10.099, 6.769], [4.969, 8.501, 6.991], [7.59, 0.715, 6.302], [5.753, 3.892, 14.12], [6.908, 6.322, 9.919], [8.616, 7.689, 7.535], [4.358, 4.196, 13.281], [0.616, 4.2, 11.385], [9.484, 8.718, 10.909], [2.608, 6.528, 8.666], [7.834, 3.95, 10.517], [9.007, 10.452, 6.086], [1.929, 3.731, 12.333], [3.55, 4.768, 10.597], [7.712, 0.589, 10.045], [4.625, 0.064, 10.258], [3.49, 7.952, 6.546], [10.331, 7.571, 15.131], [8.532, 7.518, 11.462], [9.003, 1.394, 9.602], [4.087, 2.362, 11.468], [8.546, 9.016, 5.334], [10.024, 4.573, 12.452], [6.987, 0.029, 8.686], [0.841, 7.789, 7.19], [8.214, 6.169, 5.564], [1.482, 3.083, 5.96], [5.667, 8.377, 11.002], [4.097, 0.758, 11.66], [6.249, 7.796, 6.253], [5.566, 3.624, 7.208], [2.396, 5.16, 9.485], [4.83, 0.241, 12.984], [1.021, 0.391, 9.676], [2.477, 4.132, 6.728], [10.492, 2.224, 7.903], [6.858, 3.646, 12.926], [6.843, 1.592, 10.981], [2.84, 8.82, 10.244], [0.827, 8.854, 15.139], [5.664, 2.043, 7.521], [4.088, 3.887, 6.58], [4.992, 8.235, 8.58], [1.675, 9.891, 10.817], [6.736, 4.058, 6.16], [1.05, 5.376, 10.366], [9.41, 3.754, 5.977], [3.563, 0.415, 20.652], [8.991, 0.447, 18.493], [2.151, 5.672, 21.137], [2.434, 4.022, 16.99], [2.323, 9.163, 19.016], [8.771, 2.173, 22.617], [8.773, 9.169, 22.618], [2.769, 5.64, 19.005], [1.036, 0.422, 20.852], [6.287, 3.924, 20.852], [0.714, 9.173, 22.664], [6.591, 5.653, 16.99], [10.067, 0.422, 22.244], [0.547, 6.076, 15.072], [4.723, 1.817, 17.869], [2.152, 9.172, 21.137], [7.563, 2.255, 18.966], [8.772, 5.674, 22.619], [10.361, 0.478, 16.913], [9.115, 3.897, 18.488], [10.118, 2.165, 18.748], [7.392, 0.462, 17.092], [7.666, 5.691, 18.916], [5.631, 2.616, 15.172], [3.577, 7.504, 18.522], [6.506, 2.348, 17.122], [8.815, 7.416, 20.66], [3.522, 9.17, 22.61], [8.815, 0.418, 20.661], [0.713, 2.173, 22.665], [1.014, 9.235, 17.121], [5.154, 7.033, 17.408], [1.053, 5.594, 16.956], [6.288, 0.424, 20.852], [3.562, 3.919, 20.654], [1.034, 3.922, 20.849], [4.815, 7.422, 22.239], [1.683, 1.985, 15.169], [7.403, 9.173, 21.145], [2.15, 2.173, 21.136], [7.632, 9.126, 18.995], [5.961, 2.172, 22.665], [5.407, 4.225, 17.795], [7.819, 3.899, 16.894], [10.428, 3.793, 16.781], [4.814, 0.421, 22.237], [10.067, 3.922, 22.243], [1.126, 2.149, 17.014], [2.388, 2.139, 18.947], [1.036, 7.421, 20.851], [6.288, 7.424, 20.854], [3.634, 3.798, 18.52], [4.815, 3.922, 22.238], [5.962, 5.672, 22.666], [6.287, 5.158, 15.02], [6.345, 9.045, 17.208], [2.217, 7.389, 17.106], [7.402, 2.173, 21.144], [3.52, 2.17, 22.607], [3.522, 5.673, 22.609], [0.715, 5.671, 22.664], [10.067, 7.421, 22.243], [2.517, 0.204, 16.925], [8.971, 7.444, 18.522], [3.564, 7.418, 20.652], [4.847, 9.313, 18.518], [10.164, 7.515, 16.832], [8.812, 3.92, 20.661], [7.402, 5.673, 21.146], [5.961, 9.174, 22.665], [3.576, 0.352, 18.592], [10.254, 5.668, 18.566], [0.158, 2.658, 13.724], [2.498, 0.328, 11.855], [5.479, 9.578, 15.556], [3.824, 0.837, 14.986], [8.37, 5.761, 13.423], [6.236, 9.033, 13.544], [7.62, 7.461, 16.937], [10.127, 9.189, 18.686]]}, "structure_after_r2SCAN": {"cell_angstrom": [10.5, 10.5, 28.0], "elements": "O O O Si O O Si O O Si Si Si O O Si Si O Si O Si O Si Si Si O O Si O Si O O O Si Si O O Si O O Si O O Si O O O O O O O O O O Si O Si Si O O Si O O O O O O O O Si O O O O Hf Hf O O O O O O O O Hf Hf O O Hf O O O Hf O O O O Hf Hf O O O O Hf O Hf O O O Hf O Hf Hf O O O O O Hf Hf Hf O O O Hf Hf O O Hf O Hf O O O Hf O Hf O O O O Hf O Hf O Ca O O Ca Ca Ca O O", "tags": "01101111001111000100001000001101110101111011110100001100111001111000101021211221222121121211111111222211122221221211122112212211122222112112221111111111", "positions_angstrom": [[9.99, 1.163, 5.531], [8.796, 2.035, 12.45], [9.006, 7.66, 14.132], [6.334, 0.602, 7.321], [10.123, 8.311, 9.487], [6.463, 6.808, 12.664], [7.638, 2.784, 11.687], [0.372, 9.205, 11.614], [8.33, 4.993, 8.024], [7.31, 4.896, 9.288], [0.062, 1.672, 9.403], [4.475, 8.966, 9.953], [8.284, 9.845, 10.909], [0.462, 2.8, 10.478], [10.016, 8.405, 7.912], [2.273, 7.023, 7.141], [2.165, 5.665, 6.243], [6.838, 7.244, 11.194], [5.89, 4.426, 8.607], [10.462, 2.546, 6.32], [2.137, 4.033, 8.312], [7.879, 7.685, 6.098], [3.467, 3.818, 11.878], [8.198, 4.75, 6.407], [9.816, 9.944, 7.411], [5.176, 10.099, 6.769], [4.969, 8.501, 6.991], [7.59, 0.715, 6.302], [5.7, 3.871, 14.012], [6.867, 6.316, 9.897], [8.616, 7.689, 7.535], [4.298, 4.197, 13.221], [0.573, 4.186, 11.342], [9.466, 8.718, 10.906], [2.608, 6.528, 8.666], [7.849, 3.935, 10.481], [9.007, 10.452, 6.086], [1.89, 3.772, 12.296], [3.515, 4.827, 10.58], [7.711, 0.582, 10.031], [4.552, 0.087, 10.152], [3.49, 7.952, 6.546], [10.362, 7.541, 14.92], [8.509, 7.499, 11.389], [9.011, 1.372, 9.596], [4.011, 2.396, 11.354], [8.546, 9.016, 5.334], [9.949, 4.494, 12.394], [6.987, 0.029, 8.686], [0.841, 7.789, 7.19], [8.214, 6.169, 5.564], [1.482, 3.083, 5.96], [5.669, 8.428, 10.973], [4.053, 0.796, 11.553], [6.249, 7.796, 6.253], [5.566, 3.624, 7.208], [2.359, 5.169, 9.47], [4.824, 0.293, 12.854], [1.022, 0.356, 9.639], [2.477, 4.132, 6.728], [10.492, 2.224, 7.903], [6.786, 3.642, 12.812], [6.783, 1.598, 10.888], [2.83, 8.793, 10.27], [0.86, 8.819, 14.942], [5.664, 2.043, 7.521], [4.088, 3.887, 6.58], [4.992, 8.235, 8.58], [1.657, 9.872, 10.804], [6.736, 4.058, 6.16], [0.98, 5.353, 10.307], [9.41, 3.754, 5.977], [3.515, 0.366, 20.44], [8.934, 0.4, 18.282], [2.102, 5.623, 20.925], [2.419, 3.972, 16.766], [2.266, 9.122, 18.806], [8.723, 2.125, 22.405], [8.725, 9.12, 22.406], [2.697, 5.589, 18.782], [0.987, 0.374, 20.64], [6.238, 3.875, 20.64], [0.665, 9.124, 22.452], [6.548, 5.61, 16.842], [10.019, 0.373, 22.032], [0.57, 6.045, 14.875], [4.669, 1.785, 17.692], [2.103, 9.123, 20.925], [7.52, 2.206, 18.771], [8.724, 5.625, 22.407], [10.309, 0.436, 16.713], [9.082, 3.862, 18.284], [10.067, 2.119, 18.541], [7.337, 0.413, 16.901], [7.631, 5.643, 18.716], [5.576, 2.588, 15.035], [3.525, 7.46, 18.319], [6.46, 2.299, 16.95], [8.766, 7.368, 20.448], [3.473, 9.121, 22.398], [8.767, 0.369, 20.449], [0.664, 2.124, 22.453], [0.976, 9.203, 16.926], [5.128, 6.997, 17.25], [1.044, 5.551, 16.757], [6.239, 0.376, 20.64], [3.514, 3.87, 20.442], [0.986, 3.873, 20.637], [4.766, 7.373, 22.027], [1.647, 1.932, 14.994], [7.355, 9.124, 20.933], [2.101, 2.124, 20.925], [7.579, 9.079, 18.79], [5.912, 2.124, 22.453], [5.377, 4.178, 17.641], [7.781, 3.843, 16.702], [10.399, 3.766, 16.596], [4.766, 0.372, 22.025], [10.019, 3.873, 22.031], [1.079, 2.106, 16.829], [2.326, 2.093, 18.738], [0.988, 7.373, 20.639], [6.24, 7.375, 20.642], [3.585, 3.743, 18.31], [4.766, 3.873, 22.026], [5.913, 5.623, 22.454], [6.25, 5.133, 14.886], [6.292, 8.979, 17.028], [2.195, 7.354, 16.896], [7.353, 2.124, 20.932], [3.472, 2.122, 22.396], [3.473, 5.625, 22.397], [0.666, 5.622, 22.452], [10.019, 7.372, 22.031], [2.468, 0.171, 16.731], [8.942, 7.403, 18.304], [3.516, 7.369, 20.44], [4.791, 9.271, 18.326], [10.144, 7.486, 16.615], [8.764, 3.872, 20.449], [7.354, 5.624, 20.934], [5.913, 9.126, 22.453], [3.531, 0.307, 18.388], [10.215, 5.644, 18.356], [0.121, 2.497, 13.53], [2.466, 0.35, 11.819], [5.396, 9.551, 15.412], [3.74, 0.805, 14.812], [8.327, 5.732, 13.341], [6.184, 9.071, 13.409], [7.591, 7.41, 16.723], [10.076, 9.144, 18.484]]}, "run_times": ["melt and quench of 2 cells with the learned potential PET-MAD, 64 runs (152 atoms): 1,801 to 5,402 s each on 4 vCPUs (AMD EPYC, Intel Xeon).", "r²SCAN relaxation, 128 runs (152 atoms): 85 to 883 s each on 16 vCPUs (AMD EPYC, Intel Xeon).", "HSE06 single point, 4 runs (152 atoms): 352 to 643 s each on 16 vCPUs (AMD EPYC, Intel Xeon)."]}